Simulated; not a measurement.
{"material": "amorphous Sn₆₄Si₂₄Ga₁₂ oxide", "family": "amorphous oxide semiconductors", "design": {"base": "Sn", "second": "Ga", "second_percent": 12, "third": "Si", "third_percent": 24, "fourth": null, "fourth_percent": 0}, "nominal_atomic_percent": {"Ga": 4.08, "O": 65.99, "Si": 8.16, "Sn": 21.77}, "method": "One cell of this glass, which learned potentials quenched from the melt and DFT then relaxed. One cell's values scatter about the glass's. Springs kept the hot anions from pairing. So fast a quench leaves more disorder than a real glass has, and the composition may really crystallise or unmix. VASP then calculated the cells in r²SCAN+rVV10 at one k-point, without spin. A cell counts as relaxed if no force is over 0.15 eV/Å. A learned potential proposes how the ions follow a strain or a field, and directions in which it slides are pinned. That can leave one cell's modulus a fifth too high. The moduli are Voigt's averages, an upper bound. Neighbours are counted within 1.32 times the cation's usual distance to its three nearest anions, and their means are over the cations. The mean bond length averages each kind of bond's median. The formation energy is from the elements' crystals and molecules, whose runs had their own cutoff and k-meshes, with no correction. The electrons' responses are plain r²SCAN's. The spectrum is of independent electrons on a finer mesh, with the empty bands raised by HSE06's shift. Tauc's line is fitted where α is 30,000 to 200,000 per cm, and no gap is given where it ends well below the cells' lowest transitions. The index is at 633 nm, from ε∞ in a finite field, with that spectrum's dispersion.", "check_against_measurements": {"summary": "Against measurements on dense films and bulk glasses of oxides and oxynitrides, this method's mean error, and its root-mean-square error in a change, were: density 1% low and 5% (45 cases); Young's modulus 18% low and 21% (29 cases); index 1% high and 3% (34 cases); dielectric constant κ 3% low and 37% (76 cases); Tauc gap 13% low and 23% (31 cases, and 1 with no value). Over amorphous materials of all sorts, they were 1% high and 2% for 50 bond lengths, and 1% high and 13% for 53 coordination numbers. No formation energy or thermal conductivity was compared.", "properties": {"density": {"bar": "met", "least_change_taken_as_resolved": "12%"}, "Young's modulus": {"bar": "missed, with an error in a change of 21% (23% among films), against a bar of 11% and 64% for predicting no change", "least_change_taken_as_resolved": "26%"}, "refractive index": {"bar": "missed, with an error in a change of 4.1% among films, against a bar of 3.5% and 19% for predicting no change", "least_change_taken_as_resolved": "7%"}, "dielectric constant κ": {"bar": "missed, with an error in a change of 37% (45% among films), against a bar of 15% and 90% for predicting no change", "least_change_taken_as_resolved": "57%"}, "mean bond length": {"bar": "missed, with an error in a change of 2.7% among films, against a bar of 2% and 22% for predicting no change", "least_change_taken_as_resolved": "4%"}, "mean coordination number": {"bar": "missed, with an error in a change of 13% (15% among films), against a bar of 10% and 69% for predicting no change", "least_change_taken_as_resolved": "17%"}}}, "atoms_in_the_cell": {"Ga": 4, "O": 66, "Si": 8, "Sn": 22}, "density_g_per_cm3": 5.255, "youngs_modulus_gpa": 99.555, "mean_coordination": 5.176, "mean_bond_length_angstrom": 1.966, "formation_energy_ev_per_atom": -2.001, "bulk_modulus_gpa": 94.41, "shear_modulus_gpa": 37.589, "failures": [], "structure_from_the_learned_potential": {"cubic_cell_side_angstrom": 10.964, "positions_angstrom": {"Ga": [[10.323, 9.285, 9.029], [6.275, 3.086, 0.42], [10.943, 10.828, 6.293], [0.361, 3.768, 1.582]], "O": [[3.215, 4.838, 9.881], [3.408, 7.64, 10.906], [10.191, 4.972, 9.812], [2.343, 2.294, 6.009], [7.663, 3.377, 8.254], [4.811, 5.008, 3.991], [6.344, 3.99, 1.994], [10.262, 2.643, 0.566], [4.017, 10.928, 2.561], [5.222, 6.935, 6.3], [4.423, 5.649, 1.364], [7.229, 5.35, 6.402], [1.994, 3.875, 0.829], [4.048, 9.772, 5.407], [7.833, 2.094, 0.145], [10.182, 5.273, 1.821], [9.506, 10.517, 5.141], [9.61, 5.142, 7.26], [4.417, 2.208, 1.129], [1.778, 6.069, 2.432], [0.367, 6.873, 8.087], [6.248, 6.666, 2.484], [3.162, 6.809, 8.221], [3.794, 8.195, 2.902], [6.116, 9.24, 1.69], [6.885, 9.54, 9.849], [6.507, 8.219, 4.308], [2.204, 7.277, 5.494], [1.117, 4.404, 7.857], [0.045, 5.982, 4.819], [8.77, 8.515, 3.855], [7.825, 1.921, 2.88], [8.884, 7.523, 6.396], [0.366, 8.448, 2.03], [4.355, 1.054, 7.639], [5.227, 2.96, 9.786], [1.198, 0.417, 7.626], [7.666, 1.353, 6.344], [5.845, 3.058, 5.982], [10.102, 2.502, 8.449], [1.985, 2.003, 9.487], [0.091, 3.396, 3.381], [1.476, 0.001, 5.048], [7.418, 4.688, 10.565], [7.92, 6.577, 8.701], [2.974, 9.331, 7.814], [5.057, 2.061, 3.726], [10.889, 9.168, 7.19], [1.033, 6.701, 10.637], [0.898, 9.476, 9.952], [8.613, 3.493, 4.923], [8.97, 10.304, 1.496], [9.475, 8.188, 10.411], [8.49, 7.505, 1.731], [7.003, 9.606, 7.24], [6.558, 7.22, 10.893], [6.639, 10.77, 4.426], [4.124, 4.446, 7.366], [10.74, 0.733, 2.885], [10.709, 1.959, 6.004], [8.099, 5.961, 3.885], [5.476, 5.83, 9.088], [6.841, 0.86, 8.878], [9.086, 10.532, 8.698], [2.489, 2.1, 2.936], [0.453, 8.712, 4.495]], "Si": [[4.008, 5.456, 8.597], [7.463, 10.394, 8.601], [3.994, 1.579, 2.646], [7.64, 7.365, 3.258], [5.498, 5.188, 2.568], [6.877, 6.039, 9.815], [8.291, 6.202, 7.168], [10.872, 5.315, 8.369]], "Sn": [[8.947, 3.356, 9.925], [8.967, 2.816, 6.758], [4.976, 7.696, 1.167], [5.373, 5.005, 5.871], [10.223, 9.765, 3.22], [9.691, 4.85, 3.921], [3.323, 2.838, 10.515], [3.727, 8.066, 6.501], [0.045, 7.483, 6.106], [9.135, 1.351, 1.633], [6.851, 1.876, 4.557], [7.811, 8.94, 0.451], [1.867, 7.682, 3.493], [1.131, 2.429, 7.735], [5.131, 9.693, 3.617], [2.971, 0.266, 6.546], [7.821, 9.409, 5.487], [10.391, 7.069, 0.873], [2.543, 5.805, 0.636], [1.11, 1.878, 4.337], [2.115, 8.143, 9.329], [5.935, 2.215, 7.856]]}}, "structure_relaxed_by_dft": {"cubic_cell_side_angstrom": 10.964, "positions_angstrom": {"Ga": [[10.329, 9.302, 9.026], [6.281, 3.085, 0.428], [10.931, 10.842, 6.292], [0.369, 3.768, 1.594]], "O": [[3.221, 4.829, 9.883], [3.408, 7.648, 10.896], [10.175, 4.99, 9.822], [2.345, 2.294, 6.019], [7.663, 3.388, 8.258], [4.803, 5.019, 3.996], [6.352, 3.984, 2.011], [10.267, 2.647, 0.567], [4.006, 10.927, 2.568], [5.219, 6.928, 6.303], [4.428, 5.641, 1.356], [7.231, 5.358, 6.402], [2.0, 3.868, 0.828], [4.046, 9.764, 5.402], [7.837, 2.08, 0.145], [10.182, 5.272, 1.821], [9.503, 10.516, 5.129], [9.62, 5.158, 7.258], [4.421, 2.211, 1.137], [1.802, 6.037, 2.439], [0.378, 6.886, 8.097], [6.24, 6.672, 2.485], [3.164, 6.804, 8.22], [3.778, 8.193, 2.89], [6.106, 9.249, 1.688], [6.889, 9.559, 9.845], [6.508, 8.222, 4.304], [2.201, 7.261, 5.499], [1.119, 4.408, 7.88], [0.032, 6.018, 4.79], [8.773, 8.512, 3.848], [7.868, 1.932, 2.892], [8.888, 7.536, 6.4], [0.354, 8.415, 2.03], [4.364, 1.04, 7.625], [5.227, 2.958, 9.785], [1.186, 0.42, 7.645], [7.7, 1.338, 6.328], [5.869, 3.055, 5.988], [10.102, 2.506, 8.458], [2.016, 1.994, 9.475], [0.096, 3.4, 3.397], [1.475, 0.002, 5.049], [7.418, 4.689, 10.575], [7.92, 6.577, 8.706], [2.959, 9.328, 7.808], [5.072, 2.05, 3.73], [10.899, 9.176, 7.19], [1.033, 6.69, 10.639], [0.907, 9.478, 9.967], [8.612, 3.507, 4.932], [8.966, 10.301, 1.489], [9.471, 8.196, 10.397], [8.479, 7.502, 1.722], [7.0, 9.601, 7.236], [6.544, 7.228, 10.887], [6.633, 10.772, 4.428], [4.131, 4.43, 7.365], [10.748, 0.724, 2.882], [10.703, 1.965, 6.007], [8.089, 5.955, 3.881], [5.475, 5.816, 9.088], [6.841, 0.877, 8.864], [9.088, 10.552, 8.68], [2.492, 2.105, 2.945], [0.472, 8.729, 4.497]], "Si": [[4.006, 5.448, 8.594], [7.462, 10.408, 8.588], [3.997, 1.58, 2.652], [7.637, 7.366, 3.252], [5.498, 5.189, 2.571], [6.873, 6.038, 9.818], [8.293, 6.212, 7.169], [10.872, 5.328, 8.382]], "Sn": [[8.945, 3.358, 9.93], [8.96, 2.82, 6.764], [4.966, 7.696, 1.17], [5.38, 4.999, 5.87], [10.229, 9.758, 3.219], [9.686, 4.854, 3.917], [3.328, 2.838, 10.526], [3.722, 8.061, 6.498], [0.042, 7.494, 6.107], [9.152, 1.341, 1.627], [6.867, 1.871, 4.559], [7.8, 8.941, 0.446], [1.854, 7.653, 3.496], [1.128, 2.434, 7.741], [5.128, 9.691, 3.612], [2.956, 0.248, 6.563], [7.818, 9.418, 5.479], [10.371, 7.06, 0.851], [2.549, 5.801, 0.631], [1.114, 1.885, 4.346], [2.102, 8.129, 9.329], [5.915, 2.236, 7.87]]}}, "run_times": ["melt and quench on the learned potential PET-MAD-S 1.6 (with VASP's single points, to correct its pressure), 6 runs (97 to 100 atoms): 2,167 to 5,117 s each on 16 vCPUs (AMD EPYC, Intel Xeon).", "r²SCAN+rVV10 relaxation in VASP, 6 runs (97 to 100 atoms): 852 to 2,342 s each on 16 vCPUs (AMD EPYC, Intel Xeon).", "r²SCAN response to a field in VASP, 4 runs (97 to 100 atoms): 2,163 to 3,183 s each on 16 vCPUs (AMD EPYC).", "r²SCAN+rVV10 force constants in VASP, 4 runs (97 to 100 atoms): 1,110 to 1,781 s each on 16 vCPUs (AMD EPYC, Intel Xeon).", "r²SCAN+rVV10 elastic constants in VASP, 6 runs (97 to 100 atoms): 2,240 to 3,166 s each on 16 vCPUs (AMD EPYC, Intel Xeon).", "HSE06 levels in VASP, 4 runs (97 to 100 atoms): 251 to 446 s each on 16 vCPUs (AMD EPYC, Intel Xeon).", "r²SCAN optical spectrum in VASP, 4 runs (97 to 100 atoms): 1,228 to 2,387 s each on 16 vCPUs (AMD EPYC, Intel Xeon).", "r²SCAN response to a field in VASP (again, by damped steps, as the Born charges had missed their sum rule), 2 runs (97 to 100 atoms): 3,330 to 3,628 s each on 16 vCPUs (Intel Xeon)."]}